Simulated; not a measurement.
{"formula": "NbGaSi", "space_group": "Cmcm", "property": "optical response and colour of a metal", "method": {"name": "r²SCAN", "program": "dft", "known_error": "In our tests on 21 metals, its reflectance near 633 nm missed the measured one by 4 percentage points in the median, but by 19 to 28 in copper, TiN and AuAl₂, and in an earlier test by 38 in VN."}, "notes": ["The spectrum is that of independent particles, without local fields or spin–orbit coupling. The free electrons' damping isn't calculated, but taken as 0.1 eV. The transitions between bands are smeared by 0.1 eV, and their lifetimes, which would smooth peaks and dips, are left out.", "A reflectance is a flat surface's at normal incidence, and the colour is that of its mirror reflection in daylight. They and ε are means over polarisations. The film is free-standing and has that mean ε, and the sunlight is AM1.5G. The sphere is far smaller than the wavelength, and a value for a range is a mean over photon energy.", "The lowest plasmon is taken as the first energy at which ε₁ rises through zero with an ε₂ under 2, or under 5 if that zero is sharp. The strongest peak of energy loss can lie far higher. Over 8 eV ε₁ often grazes zero, so the plasmon can be many eV wide, and another zero could have counted. Its energy hasn't been tested against measurement."], "structure": {"cell": {"a": 3.605, "b": 14.103, "c": 3.635}, "sites": [["Nb", "4c", 0, 0.0964, 0.25], ["Ga", "4c", 0, 0.7496, 0.25], ["Si", "4c", 0, 0.4423, 0.25]], "relaxed_in": "r²SCAN", "starting_structure": "a calculated one from the Alexandria database"}, "values": {"unscreened_plasma_energy_of_free_electrons_eV": 3.36, "least_unscreened_plasma_energy_over_polarisations_eV": 2.59, "polarisation_of_plasmon_and_onset": "along a", "lowest_plasmon_eV": 18.81, "interband_onset_eV": null, "reflectance_percent": {"450 nm": 49, "550 nm": 51, "633 nm": 48, "650 nm": 48}, "permittivity_at_633_nm": {"ε1": 17, "ε2": 19}, "interband_ε2": {"0.5 eV": 13, "0.75 eV": 10, "1 eV": 12, "1.25 eV": 19, "1.5 eV": 19, "2 eV": 20, "3 eV": 21, "5 eV": 16}, "colour_CIELAB": {"L*": 76, "a*": -1, "b*": 1, "C*": 1}, "sunlight_absorbed_by_an_opaque_piece_percent": 50, "daylight_through_a_10_nm_film_percent": 19, "width_of_hyperbolic_range_eV": 0.06, "absorption_of_a_small_sphere_in_water_um2_per_um3": {"400 to 700 nm": 7.6, "700 to 1350 nm": 3.4}, "mean_interband_ε2_from_800_to_2500_nm": 14}, "ground_state": {"method": "r²SCAN", "program": "dft", "energy_above_hull_meV_per_atom": 0, "magnetic_order": "none"}, "notes_on_the_results": {"notes": ["The free electrons' plasma energy is 3.36 eV (4.3 along a, 2.6 along b and 3.0 along c). The plasmon is given for light polarised along a, where the crystal conducts best. That polarisation's ε₁ first rises through zero at 0.87 eV, but with an ε₂ of 12 that is too damped to count as a plasmon. The lowest zero that is sharp, or has little loss, is the plasmon at 18.81 eV.", "Up to 8 eV, the mean ε₂ of the transitions between bands has local peaks of 23 at 2.2 eV and 25 at 3.4 eV. For light polarised along a, the ε₂ of the transitions between bands is already over 1 at 0.3 eV, the lowest energy that is looked at, so no onset is given. A clear window, in which it stays under 1 just above the plasmon, is looked for only where the plasmon lies under 5 eV.", "At 633 nm, depending on the polarisation, it reflects 43% along a, 52% along b and 50% along c, a contrast of 9 points.", "The absorption of a small sphere of it in water has no strong, clear peak between 0.5 and 5 eV, but rises to 30 μm² per μm³ by 5 eV. The sphere's plasmon needs ε₁ near −3.5 and a small ε₂.", "From 0.67 eV to 0.73 eV the crystal is hyperbolic: ε₁ is negative for one polarisation and positive for another, and in both larger in size than ε₂. The loss matters least at 0.70 eV, where ε is −19 + 15i along a, 18 + 17i along b and 11 + 8.3i along c. Its lower end is set by the positive ε₁, and just beyond it ε is 17 + 18i along b. Its upper end is set by the negative ε₁, and just beyond it ε is −13 + 13i along a."]}, "run_times": {"this_property": ["r²SCAN single point with independent-particle optics (6 atoms, 630 k-points, 39 empty bands): 11 min on 4 vCPUs (AMD EPYC)."]}}